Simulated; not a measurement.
{"material": "amorphous In₀.₆Si₀.₄O₁.₇ on GaN", "family": "amorphous insulators on GaN and silicon carbide", "design": {"channel": "GaN", "host": "In", "guest": "Si", "share": 0.4, "nitrogen": 0}, "what": "one periodic stack of amorphous In₀.₆Si₀.₄O₁.₇ and GaN(0001), with two interfaces", "formula": "Ga120In28H18N120O89Si19", "method": "Quenched from the melt with the learned potential PET-MAD, and partly relaxed in r²SCAN with the channel's inner planes held. The barriers use this stack's line-up, HSE06 edges for the channel, and dielectric-dependent PBE0 edges for the vibrating glass. The channel is two mirrored halves, whose backs are capped with hydrogen and face each other across a gap.", "check_against_measurements": {"summary": "Barriers for holes were compared with 18 photoemission values from three groups, mostly of simple oxides on GaN. A change of insulator within one group's values was 0.63 eV off, against 1.03 eV for predicting no change, but among the metal oxides alone it was hardly better than predicting no change. Barriers for electrons failed the same check (1.6 eV off, no better than no change), and oxynitrides, the interface's own dipole and the other properties are unchecked.", "properties": {"barrier for holes": {"bar": "missed, with an error in a change of 0.63 eV, where 0.5 was allowed and predicting no change gives 1.03", "least_change_taken_as_resolved": "0.65 eV"}}, "failed": {"barrier for electrons": "an error in a change of 1.63 eV, against a bar of 0.50 and 1.60 for predicting no change"}}, "known_limit": "Against 12 measured cases on GaN and SiC, ten of this method's conduction edges were within about 0.8 eV, as often high as low. MgO's was about 3 eV too low, and that of an oxide of Al and Ti 1.5 eV too high. So a change in the barrier for electrons between insulators was no better than predicting none.", "caveats": ["By our own rule, a cell is partly crystallised if its cations' strongest Bragg peak is over half a perfect crystal's. Glassy ones have 0.15 to 0.4 of it, and some lie between.", "The hybrid's gaps of these glasses can miss those of real films by about 2 eV either way. Silica's is 9.9 eV against a measured 8.9 (Afanas'ev and Stesmans, 2000), and MgO's barriers on GaN are 2.3 eV for holes and 0.1 for electrons, against a measured 1.2 and 2.8 (Supardan and colleagues, 2019)."], "quench_ps": 13.8, "partly_crystallised": false, "strongest_bragg_peak_of_the_cations": 0.173, "barriers_ev": {"electrons": -0.267, "holes": 1.695}, "r2scan_gap_at_one_k_point_ev": 1.949, "largest_force_left_ev_angstrom": 0.097, "structure_from_learned_potential": {"lattice_angstrom": [[9.567, 5.524, 0.0], [-9.567, 5.524, 0.0], [0.0, 0.0, 48.101]], "sites_fractional": [["Ga", 0.0001, 0.5041, 0.5846], ["Ga", 0.1707, 0.8384, 0.586], ["Ga", 0.002, 0.0046, 0.5831], ["Ga", 0.167, 0.3362, 0.5823], ["Ga", 0.334, 0.6742, 0.581], ["Ga", 0.3381, 0.1709, 0.5806], ["Ga", 0.5035, 0.5102, 0.5829], ["Ga", 0.6687, 0.8391, 0.5831], ["Ga", 0.5005, 0.0075, 0.5849], ["Ga", 0.6666, 0.3384, 0.5827], ["Ga", 0.8384, 0.675, 0.5853], ["Ga", 0.8382, 0.1725, 0.583], ["N", 0.1665, 0.6722, 0.5703], ["N", 0.3338, 0.001, 0.5696], ["N", 0.1687, 0.1698, 0.5694], ["N", 0.3337, 0.5042, 0.57], ["N", 0.5031, 0.843, 0.5697], ["N", 0.5037, 0.3444, 0.569], ["N", 0.6712, 0.6722, 0.5703], ["N", 0.8351, 0.0026, 0.5698], ["N", 0.6694, 0.171, 0.5708], ["N", 0.833, 0.5058, 0.5705], ["N", 0.0052, 0.8395, 0.5712], ["N", 0.0036, 0.3396, 0.5694], ["Ga", 0.1658, 0.6674, 0.5297], ["Ga", 0.3331, 0.9987, 0.5295], ["Ga", 0.1665, 0.1666, 0.529], ["Ga", 0.3333, 0.5001, 0.5292], ["Ga", 0.5011, 0.8356, 0.5294], ["Ga", 0.5011, 0.3354, 0.5289], ["Ga", 0.6679, 0.6673, 0.5297], ["Ga", 0.8335, 0.0001, 0.5294], ["Ga", 0.6667, 0.1667, 0.5298], ["Ga", 0.8334, 0.5011, 0.53], ["Ga", 0.0011, 0.8339, 0.5302], ["Ga", 0.0004, 0.3346, 0.5293], ["N", 0.0, 0.5, 0.516], ["N", 0.1667, 0.8333, 0.516], ["N", 0.0, 0.0, 0.516], ["N", 0.1667, 0.3333, 0.516], ["N", 0.3333, 0.6667, 0.516], ["N", 0.3333, 0.1667, 0.516], ["N", 0.5, 0.5, 0.516], ["N", 0.6667, 0.8333, 0.516], ["N", 0.5, 0.0, 0.516], ["N", 0.6667, 0.3333, 0.516], ["N", 0.8333, 0.6667, 0.516], ["N", 0.8333, 0.1667, 0.516], ["Ga", 0.0, 0.5, 0.4753], ["Ga", 0.1667, 0.8333, 0.4753], ["Ga", 0.0, 0.0, 0.4753], ["Ga", 0.1667, 0.3333, 0.4753], ["Ga", 0.3333, 0.6667, 0.4753], ["Ga", 0.3333, 0.1667, 0.4753], ["Ga", 0.5, 0.5, 0.4753], ["Ga", 0.6667, 0.8333, 0.4753], ["Ga", 0.5, 0.0, 0.4753], ["Ga", 0.6667, 0.3333, 0.4753], ["Ga", 0.8333, 0.6667, 0.4753], ["Ga", 0.8333, 0.1667, 0.4753], ["N", 0.1667, 0.6667, 0.462], ["N", 0.3333, 1.0, 0.462], ["N", 0.1667, 0.1667, 0.462], ["N", 0.3333, 0.5, 0.462], ["N", 0.5, 0.8333, 0.462], ["N", 0.5, 0.3333, 0.462], ["N", 0.6667, 0.6667, 0.462], ["N", 0.8333, 1.0, 0.462], ["N", 0.6667, 0.1667, 0.462], ["N", 0.8333, 0.5, 0.462], ["N", 0.0, 0.8333, 0.462], ["N", 1.0, 0.3333, 0.462], ["Ga", 0.1667, 0.6667, 0.4213], ["Ga", 0.3333, 1.0, 0.4213], ["Ga", 0.1667, 0.1667, 0.4213], ["Ga", 0.3333, 0.5, 0.4213], ["Ga", 0.5, 0.8333, 0.4213], ["Ga", 0.5, 0.3333, 0.4213], ["Ga", 0.6667, 0.6667, 0.4213], ["Ga", 0.8333, 1.0, 0.4213], ["Ga", 0.6667, 0.1667, 0.4213], ["Ga", 0.8333, 0.5, 0.4213], ["Ga", 0.0, 0.8333, 0.4213], ["Ga", 1.0, 0.3333, 0.4213], ["N", 0.0, 0.5, 0.408], ["N", 0.1667, 0.8333, 0.408], ["N", 0.0, 0.0, 0.408], ["N", 0.1667, 0.3333, 0.408], ["N", 0.3333, 0.6667, 0.408], ["N", 0.3333, 0.1667, 0.408], ["N", 0.5, 0.5, 0.408], ["N", 0.6667, 0.8333, 0.408], ["N", 0.5, 0.0, 0.408], ["N", 0.6667, 0.3333, 0.408], ["N", 0.8333, 0.6667, 0.408], ["N", 0.8333, 0.1667, 0.408], ["Ga", 0.0, 0.5, 0.3673], ["Ga", 0.1667, 0.8333, 0.3673], ["Ga", 0.0, 0.0, 0.3673], ["Ga", 0.1667, 0.3333, 0.3673], ["Ga", 0.3333, 0.6667, 0.3673], ["Ga", 0.3333, 0.1667, 0.3673], ["Ga", 0.5, 0.5, 0.3673], ["Ga", 0.6667, 0.8333, 0.3673], ["Ga", 0.5, 0.0, 0.3673], ["Ga", 0.6667, 0.3333, 0.3673], ["Ga", 0.8333, 0.6667, 0.3673], ["Ga", 0.8333, 0.1667, 0.3673], ["N", 0.1667, 0.6667, 0.354], ["N", 0.3333, 1.0, 0.354], ["N", 0.1667, 0.1667, 0.354], ["N", 0.3333, 0.5, 0.354], ["N", 0.5, 0.8333, 0.354], ["N", 0.5, 0.3333, 0.354], ["N", 0.6667, 0.6667, 0.354], ["N", 0.8333, 1.0, 0.354], ["N", 0.6667, 0.1667, 0.354], ["N", 0.8333, 0.5, 0.354], ["N", 0.0, 0.8333, 0.354], ["N", 1.0, 0.3333, 0.354], ["H", 0.3333, 1.0, 0.3328], ["H", 0.1667, 0.1667, 0.3328], ["H", 0.3333, 0.5, 0.3328], ["H", 0.5, 0.8333, 0.3328], ["H", 0.6667, 0.6667, 0.3328], ["H", 0.6667, 0.1667, 0.3328], ["H", 0.8333, 0.5, 0.3328], ["H", 0.0, 0.8333, 0.3328], ["H", 1.0, 0.3333, 0.3328], ["Ga", 0.9978, 0.4984, 0.9987], ["Ga", 0.1692, 0.8311, 0.003], ["Ga", 0.0045, 0.9969, 0.0012], ["Ga", 0.1699, 0.3381, 1.0], ["Ga", 0.3358, 0.6674, 0.002], ["Ga", 0.3362, 0.1656, 0.0002], ["Ga", 0.4985, 0.4978, 0.9984], ["Ga", 0.6677, 0.8338, 0.9997], ["Ga", 0.5033, 0.0024, 0.0002], ["Ga", 0.6699, 0.3359, 0.9983], ["Ga", 0.8315, 0.6647, 0.9992], ["Ga", 0.8402, 0.1676, 0.9998], ["N", 0.1649, 0.6627, 0.0139], ["N", 0.3364, 0.9997, 0.0145], ["N", 0.1687, 0.1681, 0.0132], ["N", 0.3361, 0.5, 0.0139], ["N", 0.5034, 0.8361, 0.014], ["N", 0.502, 0.3325, 0.0123], ["N", 0.6651, 0.6652, 0.0129], ["N", 0.8379, 0.9992, 0.0129], ["N", 0.6725, 0.1701, 0.0127], ["N", 0.8334, 0.5003, 0.0131], ["N", 0.9991, 0.8296, 0.0138], ["N", 0.0022, 0.3358, 0.0134], ["Ga", 0.1659, 0.6652, 0.0542], ["Ga", 0.3345, 0.0005, 0.0544], ["Ga", 0.1672, 0.1673, 0.0537], ["Ga", 0.3341, 0.4996, 0.054], ["Ga", 0.5009, 0.8342, 0.054], ["Ga", 0.5009, 0.3336, 0.0532], ["Ga", 0.6662, 0.6662, 0.0533], ["Ga", 0.8337, 0.9999, 0.0537], ["Ga", 0.6677, 0.1677, 0.0533], ["Ga", 0.8334, 0.4999, 0.0534], ["Ga", 0.999, 0.8323, 0.0542], ["Ga", 0.0004, 0.334, 0.0536], ["N", 0.0, 0.5, 0.0673], ["N", 0.1667, 0.8333, 0.0673], ["N", 0.0, 0.0, 0.0673], ["N", 0.1667, 0.3333, 0.0673], ["N", 0.3333, 0.6667, 0.0673], ["N", 0.3333, 0.1667, 0.0673], ["N", 0.5, 0.5, 0.0673], ["N", 0.6667, 0.8333, 0.0673], ["N", 0.5, 0.0, 0.0673], ["N", 0.6667, 0.3333, 0.0673], ["N", 0.8333, 0.6667, 0.0673], ["N", 0.8333, 0.1667, 0.0673], ["Ga", 0.0, 0.5, 0.108], ["Ga", 0.1667, 0.8333, 0.108], ["Ga", 0.0, 0.0, 0.108], ["Ga", 0.1667, 0.3333, 0.108], ["Ga", 0.3333, 0.6667, 0.108], ["Ga", 0.3333, 0.1667, 0.108], ["Ga", 0.5, 0.5, 0.108], ["Ga", 0.6667, 0.8333, 0.108], ["Ga", 0.5, 0.0, 0.108], ["Ga", 0.6667, 0.3333, 0.108], ["Ga", 0.8333, 0.6667, 0.108], ["Ga", 0.8333, 0.1667, 0.108], ["N", 0.1667, 0.6667, 0.1213], ["N", 0.3333, 1.0, 0.1213], ["N", 0.1667, 0.1667, 0.1213], ["N", 0.3333, 0.5, 0.1213], ["N", 0.5, 0.8333, 0.1213], ["N", 0.5, 0.3333, 0.1213], ["N", 0.6667, 0.6667, 0.1213], ["N", 0.8333, 1.0, 0.1213], ["N", 0.6667, 0.1667, 0.1213], ["N", 0.8333, 0.5, 0.1213], ["N", 0.0, 0.8333, 0.1213], ["N", 1.0, 0.3333, 0.1213], ["Ga", 0.1667, 0.6667, 0.162], ["Ga", 0.3333, 1.0, 0.162], ["Ga", 0.1667, 0.1667, 0.162], ["Ga", 0.3333, 0.5, 0.162], ["Ga", 0.5, 0.8333, 0.162], ["Ga", 0.5, 0.3333, 0.162], ["Ga", 0.6667, 0.6667, 0.162], ["Ga", 0.8333, 1.0, 0.162], ["Ga", 0.6667, 0.1667, 0.162], ["Ga", 0.8333, 0.5, 0.162], ["Ga", 0.0, 0.8333, 0.162], ["Ga", 1.0, 0.3333, 0.162], ["N", 0.0, 0.5, 0.1753], ["N", 0.1667, 0.8333, 0.1753], ["N", 0.0, 0.0, 0.1753], ["N", 0.1667, 0.3333, 0.1753], ["N", 0.3333, 0.6667, 0.1753], ["N", 0.3333, 0.1667, 0.1753], ["N", 0.5, 0.5, 0.1753], ["N", 0.6667, 0.8333, 0.1753], ["N", 0.5, 0.0, 0.1753], ["N", 0.6667, 0.3333, 0.1753], ["N", 0.8333, 0.6667, 0.1753], ["N", 0.8333, 0.1667, 0.1753], ["Ga", 0.0, 0.5, 0.216], ["Ga", 0.1667, 0.8333, 0.216], ["Ga", 0.0, 0.0, 0.216], ["Ga", 0.1667, 0.3333, 0.216], ["Ga", 0.3333, 0.6667, 0.216], ["Ga", 0.3333, 0.1667, 0.216], ["Ga", 0.5, 0.5, 0.216], ["Ga", 0.6667, 0.8333, 0.216], ["Ga", 0.5, 0.0, 0.216], ["Ga", 0.6667, 0.3333, 0.216], ["Ga", 0.8333, 0.6667, 0.216], ["Ga", 0.8333, 0.1667, 0.216], ["N", 0.1667, 0.6667, 0.2293], ["N", 0.3333, 1.0, 0.2293], ["N", 0.1667, 0.1667, 0.2293], ["N", 0.3333, 0.5, 0.2293], ["N", 0.5, 0.8333, 0.2293], ["N", 0.5, 0.3333, 0.2293], ["N", 0.6667, 0.6667, 0.2293], ["N", 0.8333, 1.0, 0.2293], ["N", 0.6667, 0.1667, 0.2293], ["N", 0.8333, 0.5, 0.2293], ["N", 0.0, 0.8333, 0.2293], ["N", 1.0, 0.3333, 0.2293], ["H", 0.3333, 1.0, 0.2505], ["H", 0.1667, 0.1667, 0.2505], ["H", 0.3333, 0.5, 0.2505], ["H", 0.5, 0.8333, 0.2505], ["H", 0.6667, 0.6667, 0.2505], ["H", 0.6667, 0.1667, 0.2505], ["H", 0.8333, 0.5, 0.2505], ["H", 0.0, 0.8333, 0.2505], ["H", 1.0, 0.3333, 0.2505], ["In", 0.8351, 0.5205, 0.9345], ["Si", 0.3799, 0.4429, 0.7077], ["O", 0.0809, 0.8356, 0.8245], ["O", 0.766, 0.8141, 0.6919], ["O", 0.8757, 0.1697, 0.6196], ["O", 0.2161, 0.2362, 0.9167], ["In", 0.5155, 0.2707, 0.7465], ["In", 0.6958, 0.1774, 0.9417], ["O", 0.2426, 0.0892, 0.8511], ["In", 0.9947, 0.3549, 0.8979], ["In", 0.3543, 0.3312, 0.6417], ["O", 0.7507, 0.8642, 0.8936], ["Si", 0.2554, 0.9974, 0.765], ["In", 0.8851, 0.0275, 0.6961], ["O", 0.2703, 0.4849, 0.7203], ["O", 0.7644, 0.7131, 0.8514], ["O", 0.183, 0.611, 0.8432], ["O", 0.0074, 0.1857, 0.6667], ["O", 0.912, 0.2277, 0.7146], ["Si", 0.1116, 0.4406, 0.8408], ["O", 0.7158, 0.4365, 0.7338], ["O", 0.208, 0.6888, 0.6822], ["Si", 0.8039, 0.7565, 0.8831], ["In", 0.5592, 0.7786, 0.7038], ["In", 0.4429, 0.1772, 0.8222], ["O", 0.3873, 0.3061, 0.718], ["O", 0.1266, 0.3168, 0.761], ["O", 0.5973, 0.1686, 0.7148], ["In", 0.9241, 0.1851, 0.7575], ["O", 0.381, 0.1936, 0.6172], ["Si", 0.7647, 0.0175, 0.8925], ["Si", 0.0944, 0.8289, 0.8987], ["O", 0.6405, 0.8101, 0.6204], ["Si", 0.0064, 0.1684, 0.6332], ["Si", 0.3886, 0.4726, 0.8576], ["O", 0.7713, 0.0678, 0.7899], ["O", 0.993, 0.5129, 0.9603], ["O", 0.9568, 0.3658, 0.856], ["O", 0.2972, 0.873, 0.7701], ["In", 0.6491, 0.6659, 0.9396], ["O", 0.973, 0.852, 0.886], ["In", 0.7578, 0.6283, 0.705], ["O", 0.9213, 0.1393, 0.9043], ["O", 0.7466, 0.6275, 0.9055], ["O", 0.5534, 0.0804, 0.771], ["O", 0.4807, 0.5348, 0.6231], ["In", 0.1836, 0.7211, 0.8057], ["In", 0.3329, 0.2007, 0.8875], ["O", 0.1055, 0.3824, 0.8103], ["O", 0.0294, 0.6783, 0.9136], ["Si", 0.2124, 0.9312, 0.8445], ["O", 0.3175, 0.1282, 0.9626], ["In", 0.7815, 0.3417, 0.7019], ["O", 0.3435, 0.9404, 0.8278], ["O", 0.9732, 0.4546, 0.6796], ["O", 0.522, 0.0141, 0.9623], ["In", 0.1031, 0.3756, 0.6938], ["O", 0.5345, 0.3702, 0.7856], ["O", 0.6668, 0.8363, 0.9615], ["Si", 0.9273, 0.8745, 0.7571], ["O", 0.1871, 0.9692, 0.9181], ["O", 0.4764, 0.657, 0.9173], ["O", 0.4427, 0.2241, 0.6641], ["O", 0.2135, 0.3995, 0.8588], ["O", 0.6651, 0.9902, 0.6906], ["Si", 0.1988, 0.4491, 0.7815], ["O", 0.7192, 0.4646, 0.6778], ["O", 0.4914, 0.4885, 0.9602], ["O", 0.3031, 0.3964, 0.6764], ["O", 0.0896, 0.9185, 0.7605], ["In", 0.8389, 0.5069, 0.6428], ["O", 0.4487, 0.6381, 0.8554], ["O", 0.9469, 0.6043, 0.7979], ["O", 0.9096, 0.9949, 0.7405], ["In", 0.7119, 0.2359, 0.8619], ["O", 0.1795, 0.8475, 0.625], ["Si", 0.4616, 0.9036, 0.7661], ["O", 0.5036, 0.8549, 0.7385], ["O", 0.8669, 0.8691, 0.789], ["O", 0.3363, 0.6756, 0.9644], ["In", 0.6672, 0.8393, 0.797], ["O", 0.1859, 0.5861, 0.7761], ["In", 0.3299, 0.4486, 0.9308], ["In", 0.8631, 0.7119, 0.8165], ["In", 0.8902, 0.5303, 0.7595], ["In", 0.3335, 0.6844, 0.8818], ["O", 0.3139, 0.1166, 0.7879], ["In", 0.1742, 0.6617, 0.9409], ["Si", 0.4968, 0.6894, 0.6333], ["O", 0.4672, 0.7188, 0.6645], ["O", 0.8152, 0.2999, 0.7701], ["Si", 0.0513, 0.6215, 0.6924], ["O", 0.6581, 0.2138, 0.8179], ["O", 0.4078, 0.9708, 0.682], ["O", 0.159, 0.2982, 0.6213], ["O", 0.9681, 0.6943, 0.6781], ["O", 0.1673, 0.347, 0.962], ["O", 0.799, 0.3357, 0.9067], ["O", 0.8481, 0.7188, 0.7442], ["In", 0.3232, 0.8165, 0.6499], ["O", 0.5375, 0.5781, 0.71], ["O", 0.1713, 0.8434, 0.9642], ["Si", 0.5754, 0.0688, 0.688], ["O", 0.6318, 0.6338, 0.8003], ["O", 0.427, 0.4177, 0.8854], ["O", 0.4849, 0.0316, 0.6233], ["O", 0.196, 0.8458, 0.8732], ["O", 0.1821, 0.5104, 0.9105], ["O", 0.0135, 0.5881, 0.7247], ["Si", 0.4912, 0.4793, 0.7989], ["In", 0.0204, 0.8591, 0.648], ["O", 0.6505, 0.3295, 0.6215], ["O", 0.8579, 0.6912, 0.6235], ["Si", 0.7007, 0.1689, 0.789], ["O", 0.3593, 0.6928, 0.6192], ["O", 0.6875, 0.3429, 0.9596], ["O", 0.9929, 0.5028, 0.6215], ["O", 0.4844, 0.8318, 0.7935], ["O", 0.517, 0.2191, 0.8646], ["O", 0.0996, 0.0027, 0.681], ["O", 0.0411, 0.9937, 0.9614], ["O", 0.8604, 0.1671, 0.9615], ["O", 0.3316, 0.8058, 0.9131], ["O", 0.3365, 0.0682, 0.7361], ["Si", 0.1855, 0.9876, 0.9518], ["In", 0.0322, 0.1603, 0.9418], ["O", 0.7414, 0.0667, 0.8626], ["Si", 0.5266, 0.1871, 0.6387], ["O", 0.3642, 0.4903, 0.7848], ["In", 0.4992, 0.8397, 0.9396], ["O", 0.4367, 0.4132, 0.8306], ["O", 0.8135, 0.6581, 0.9612], ["In", 0.3009, 0.0955, 0.6949], ["O", 0.0056, 0.0224, 0.623], ["O", 0.6471, 0.0133, 0.9135], ["O", 0.644, 0.1807, 0.6621]]}, "structure_after_r2scan": {"lattice_angstrom": [[9.567, 5.524, 0.0], [-9.567, 5.524, 0.0], [0.0, 0.0, 48.101]], "sites_fractional": [["Ga", 0.9965, 0.5002, 0.5854], ["Ga", 0.168, 0.8343, 0.5858], ["Ga", 0.9982, 0.0003, 0.5825], ["Ga", 0.1631, 0.3323, 0.5824], ["Ga", 0.3301, 0.6698, 0.5807], ["Ga", 0.334, 0.1669, 0.5803], ["Ga", 0.4993, 0.5047, 0.5828], ["Ga", 0.6633, 0.8344, 0.5836], ["Ga", 0.4972, 0.0045, 0.5842], ["Ga", 0.6628, 0.3339, 0.5832], ["Ga", 0.8336, 0.6707, 0.5845], ["Ga", 0.8339, 0.1682, 0.5826], ["N", 0.1625, 0.6677, 0.5704], ["N", 0.3294, 0.9976, 0.5693], ["N", 0.1652, 0.1666, 0.5693], ["N", 0.3304, 0.5001, 0.5699], ["N", 0.499, 0.8389, 0.5698], ["N", 0.5007, 0.3401, 0.5691], ["N", 0.6665, 0.6686, 0.5703], ["N", 0.8304, 0.9977, 0.5698], ["N", 0.6669, 0.1689, 0.5704], ["N", 0.8297, 0.5014, 0.5709], ["N", 0.002, 0.8354, 0.5711], ["N", 0.0003, 0.3368, 0.5697], ["Ga", 0.1651, 0.6669, 0.5298], ["Ga", 0.3324, 0.9983, 0.5292], ["Ga", 0.1662, 0.1665, 0.5289], ["Ga", 0.3329, 0.4995, 0.5291], ["Ga", 0.5007, 0.8352, 0.5294], ["Ga", 0.5011, 0.335, 0.5289], ["Ga", 0.6672, 0.667, 0.5296], ["Ga", 0.8326, 0.9993, 0.5293], ["Ga", 0.6666, 0.1668, 0.5296], ["Ga", 0.833, 0.5003, 0.5301], ["Ga", 0.0009, 0.8335, 0.53], ["Ga", 0.0001, 0.3345, 0.5294], ["N", 0.0, 0.5, 0.516], ["N", 0.1667, 0.8333, 0.516], ["N", 0.0, 0.0, 0.516], ["N", 0.1667, 0.3333, 0.516], ["N", 0.3333, 0.6667, 0.516], ["N", 0.3333, 0.1667, 0.516], ["N", 0.5, 0.5, 0.516], ["N", 0.6667, 0.8333, 0.516], ["N", 0.5, 0.0, 0.516], ["N", 0.6667, 0.3333, 0.516], ["N", 0.8333, 0.6667, 0.516], ["N", 0.8333, 0.1667, 0.516], ["Ga", 0.0, 0.5, 0.4753], ["Ga", 0.1667, 0.8333, 0.4753], ["Ga", 0.0, 0.0, 0.4753], ["Ga", 0.1667, 0.3333, 0.4753], ["Ga", 0.3333, 0.6667, 0.4753], ["Ga", 0.3333, 0.1667, 0.4753], ["Ga", 0.5, 0.5, 0.4753], ["Ga", 0.6667, 0.8333, 0.4753], ["Ga", 0.5, 0.0, 0.4753], ["Ga", 0.6667, 0.3333, 0.4753], ["Ga", 0.8333, 0.6667, 0.4753], ["Ga", 0.8333, 0.1667, 0.4753], ["N", 0.1667, 0.6667, 0.462], ["N", 0.3333, 1.0, 0.462], ["N", 0.1667, 0.1667, 0.462], ["N", 0.3333, 0.5, 0.462], ["N", 0.5, 0.8333, 0.462], ["N", 0.5, 0.3333, 0.462], ["N", 0.6667, 0.6667, 0.462], ["N", 0.8333, 1.0, 0.462], ["N", 0.6667, 0.1667, 0.462], ["N", 0.8333, 0.5, 0.462], ["N", 0.0, 0.8333, 0.462], ["N", 1.0, 0.3333, 0.462], ["Ga", 0.1667, 0.6667, 0.4213], ["Ga", 0.3333, 1.0, 0.4213], ["Ga", 0.1667, 0.1667, 0.4213], ["Ga", 0.3333, 0.5, 0.4213], ["Ga", 0.5, 0.8333, 0.4213], ["Ga", 0.5, 0.3333, 0.4213], ["Ga", 0.6667, 0.6667, 0.4213], ["Ga", 0.8333, 1.0, 0.4213], ["Ga", 0.6667, 0.1667, 0.4213], ["Ga", 0.8333, 0.5, 0.4213], ["Ga", 0.0, 0.8333, 0.4213], ["Ga", 1.0, 0.3333, 0.4213], ["N", 0.0, 0.5, 0.408], ["N", 0.1667, 0.8333, 0.408], ["N", 0.0, 0.0, 0.408], ["N", 0.1667, 0.3333, 0.408], ["N", 0.3333, 0.6667, 0.408], ["N", 0.3333, 0.1667, 0.408], ["N", 0.5, 0.5, 0.408], ["N", 0.6667, 0.8333, 0.408], ["N", 0.5, 0.0, 0.408], ["N", 0.6667, 0.3333, 0.408], ["N", 0.8333, 0.6667, 0.408], ["N", 0.8333, 0.1667, 0.408], ["Ga", 0.0, 0.5, 0.3673], ["Ga", 0.1667, 0.8333, 0.3673], ["Ga", 0.0, 0.0, 0.3673], ["Ga", 0.1667, 0.3333, 0.3673], ["Ga", 0.3333, 0.6667, 0.3673], ["Ga", 0.3333, 0.1667, 0.3673], ["Ga", 0.5, 0.5, 0.3673], ["Ga", 0.6667, 0.8333, 0.3673], ["Ga", 0.5, 0.0, 0.3673], ["Ga", 0.6667, 0.3333, 0.3673], ["Ga", 0.8333, 0.6667, 0.3673], ["Ga", 0.8333, 0.1667, 0.3673], ["N", 0.1667, 0.6667, 0.354], ["N", 0.3333, 1.0, 0.354], ["N", 0.1667, 0.1667, 0.354], ["N", 0.3333, 0.5, 0.354], ["N", 0.5, 0.8333, 0.354], ["N", 0.5, 0.3333, 0.354], ["N", 0.6667, 0.6667, 0.354], ["N", 0.8333, 1.0, 0.354], ["N", 0.6667, 0.1667, 0.354], ["N", 0.8333, 0.5, 0.354], ["N", 0.0, 0.8333, 0.354], ["N", 1.0, 0.3333, 0.354], ["H", 0.3333, 1.0, 0.3328], ["H", 0.1667, 0.1667, 0.3328], ["H", 0.3333, 0.5, 0.3328], ["H", 0.5, 0.8333, 0.3328], ["H", 0.6667, 0.6667, 0.3328], ["H", 0.6667, 0.1667, 0.3328], ["H", 0.8333, 0.5, 0.3328], ["H", 0.0, 0.8333, 0.3328], ["H", 1.0, 0.3333, 0.3328], ["Ga", 0.9973, 0.4973, 0.9992], ["Ga", 0.1688, 0.83, 0.003], ["Ga", 0.004, 0.9955, 0.0012], ["Ga", 0.1699, 0.3366, 0.9999], ["Ga", 0.336, 0.6664, 0.0023], ["Ga", 0.335, 0.1631, 0.9997], ["Ga", 0.4981, 0.496, 0.9984], ["Ga", 0.6674, 0.832, 0.9997], ["Ga", 0.5035, 0.0008, 0.0004], ["Ga", 0.6694, 0.3342, 0.9986], ["Ga", 0.8309, 0.6632, 0.9992], ["Ga", 0.8402, 0.1663, 0.9998], ["N", 0.1649, 0.6619, 0.014], ["N", 0.3362, 0.9985, 0.0143], ["N", 0.1685, 0.1665, 0.0129], ["N", 0.3359, 0.4987, 0.0138], ["N", 0.5037, 0.8349, 0.0141], ["N", 0.5008, 0.3303, 0.0121], ["N", 0.6648, 0.6635, 0.0129], ["N", 0.8377, 0.9977, 0.0128], ["N", 0.6728, 0.1689, 0.0127], ["N", 0.833, 0.4992, 0.0132], ["N", 0.9988, 0.8284, 0.0137], ["N", 0.0025, 0.3346, 0.0133], ["Ga", 0.1658, 0.6652, 0.0543], ["Ga", 0.3345, 0.0005, 0.0544], ["Ga", 0.1673, 0.1672, 0.0537], ["Ga", 0.334, 0.4994, 0.054], ["Ga", 0.5009, 0.8341, 0.0542], ["Ga", 0.5005, 0.3332, 0.0532], ["Ga", 0.6661, 0.666, 0.0534], ["Ga", 0.8336, 0.9997, 0.0537], ["Ga", 0.6678, 0.1676, 0.0534], ["Ga", 0.8332, 0.4999, 0.0536], ["Ga", 0.9988, 0.8322, 0.0542], ["Ga", 0.0004, 0.3339, 0.0537], ["N", 0.0, 0.5, 0.0673], ["N", 0.1667, 0.8333, 0.0673], ["N", 0.0, 0.0, 0.0673], ["N", 0.1667, 0.3333, 0.0673], ["N", 0.3333, 0.6667, 0.0673], ["N", 0.3333, 0.1667, 0.0673], ["N", 0.5, 0.5, 0.0673], ["N", 0.6667, 0.8333, 0.0673], ["N", 0.5, 0.0, 0.0673], ["N", 0.6667, 0.3333, 0.0673], ["N", 0.8333, 0.6667, 0.0673], ["N", 0.8333, 0.1667, 0.0673], ["Ga", 0.0, 0.5, 0.108], ["Ga", 0.1667, 0.8333, 0.108], ["Ga", 0.0, 0.0, 0.108], ["Ga", 0.1667, 0.3333, 0.108], ["Ga", 0.3333, 0.6667, 0.108], ["Ga", 0.3333, 0.1667, 0.108], ["Ga", 0.5, 0.5, 0.108], ["Ga", 0.6667, 0.8333, 0.108], ["Ga", 0.5, 0.0, 0.108], ["Ga", 0.6667, 0.3333, 0.108], ["Ga", 0.8333, 0.6667, 0.108], ["Ga", 0.8333, 0.1667, 0.108], ["N", 0.1667, 0.6667, 0.1213], ["N", 0.3333, 1.0, 0.1213], ["N", 0.1667, 0.1667, 0.1213], ["N", 0.3333, 0.5, 0.1213], ["N", 0.5, 0.8333, 0.1213], ["N", 0.5, 0.3333, 0.1213], ["N", 0.6667, 0.6667, 0.1213], ["N", 0.8333, 1.0, 0.1213], ["N", 0.6667, 0.1667, 0.1213], ["N", 0.8333, 0.5, 0.1213], ["N", 0.0, 0.8333, 0.1213], ["N", 1.0, 0.3333, 0.1213], ["Ga", 0.1667, 0.6667, 0.162], ["Ga", 0.3333, 1.0, 0.162], ["Ga", 0.1667, 0.1667, 0.162], ["Ga", 0.3333, 0.5, 0.162], ["Ga", 0.5, 0.8333, 0.162], ["Ga", 0.5, 0.3333, 0.162], ["Ga", 0.6667, 0.6667, 0.162], ["Ga", 0.8333, 1.0, 0.162], ["Ga", 0.6667, 0.1667, 0.162], ["Ga", 0.8333, 0.5, 0.162], ["Ga", 0.0, 0.8333, 0.162], ["Ga", 1.0, 0.3333, 0.162], ["N", 0.0, 0.5, 0.1753], ["N", 0.1667, 0.8333, 0.1753], ["N", 0.0, 0.0, 0.1753], ["N", 0.1667, 0.3333, 0.1753], ["N", 0.3333, 0.6667, 0.1753], ["N", 0.3333, 0.1667, 0.1753], ["N", 0.5, 0.5, 0.1753], ["N", 0.6667, 0.8333, 0.1753], ["N", 0.5, 0.0, 0.1753], ["N", 0.6667, 0.3333, 0.1753], ["N", 0.8333, 0.6667, 0.1753], ["N", 0.8333, 0.1667, 0.1753], ["Ga", 0.0, 0.5, 0.216], ["Ga", 0.1667, 0.8333, 0.216], ["Ga", 0.0, 0.0, 0.216], ["Ga", 0.1667, 0.3333, 0.216], ["Ga", 0.3333, 0.6667, 0.216], ["Ga", 0.3333, 0.1667, 0.216], ["Ga", 0.5, 0.5, 0.216], ["Ga", 0.6667, 0.8333, 0.216], ["Ga", 0.5, 0.0, 0.216], ["Ga", 0.6667, 0.3333, 0.216], ["Ga", 0.8333, 0.6667, 0.216], ["Ga", 0.8333, 0.1667, 0.216], ["N", 0.1667, 0.6667, 0.2293], ["N", 0.3333, 1.0, 0.2293], ["N", 0.1667, 0.1667, 0.2293], ["N", 0.3333, 0.5, 0.2293], ["N", 0.5, 0.8333, 0.2293], ["N", 0.5, 0.3333, 0.2293], ["N", 0.6667, 0.6667, 0.2293], ["N", 0.8333, 1.0, 0.2293], ["N", 0.6667, 0.1667, 0.2293], ["N", 0.8333, 0.5, 0.2293], ["N", 0.0, 0.8333, 0.2293], ["N", 1.0, 0.3333, 0.2293], ["H", 0.3333, 1.0, 0.2505], ["H", 0.1667, 0.1667, 0.2505], ["H", 0.3333, 0.5, 0.2505], ["H", 0.5, 0.8333, 0.2505], ["H", 0.6667, 0.6667, 0.2505], ["H", 0.6667, 0.1667, 0.2505], ["H", 0.8333, 0.5, 0.2505], ["H", 0.0, 0.8333, 0.2505], ["H", 1.0, 0.3333, 0.2505], ["In", 0.832, 0.5148, 0.9348], ["Si", 0.3498, 0.4094, 0.7103], ["O", 0.0871, 0.8114, 0.8233], ["O", 0.7446, 0.7857, 0.6942], ["O", 0.8684, 0.163, 0.6193], ["O", 0.2125, 0.2275, 0.9158], ["In", 0.4724, 0.2252, 0.7497], ["In", 0.6943, 0.1733, 0.9419], ["O", 0.2311, 0.0712, 0.8502], ["In", 0.9902, 0.3539, 0.8987], ["In", 0.3439, 0.3252, 0.6424], ["O", 0.7562, 0.8636, 0.8942], ["Si", 0.2323, 0.9541, 0.7632], ["In", 0.8842, 0.9976, 0.6966], ["O", 0.2303, 0.4338, 0.7236], ["O", 0.7598, 0.7165, 0.8503], ["O", 0.1738, 0.5965, 0.8417], ["O", 0.9954, 0.1662, 0.666], ["O", 0.9089, 0.1807, 0.7158], ["Si", 0.1038, 0.4263, 0.8418], ["O", 0.6741, 0.3953, 0.7352], ["O", 0.1747, 0.6167, 0.6844], ["Si", 0.8023, 0.753, 0.8826], ["In", 0.5402, 0.7557, 0.704], ["In", 0.4389, 0.1647, 0.8206], ["O", 0.3625, 0.2725, 0.7192], ["O", 0.1158, 0.2636, 0.7663], ["O", 0.5532, 0.1276, 0.7133], ["In", 0.9144, 0.147, 0.7579], ["O", 0.3731, 0.1908, 0.6172], ["Si", 0.7644, 0.0144, 0.8925], ["Si", 0.0933, 0.8194, 0.8978], ["O", 0.6276, 0.801, 0.6209], ["Si", 0.9976, 0.1582, 0.6327], ["Si", 0.3819, 0.4683, 0.8592], ["O", 0.7584, 0.0388, 0.791], ["O", 0.9909, 0.51, 0.9607], ["O", 0.9491, 0.3568, 0.8566], ["O", 0.2834, 0.8394, 0.7714], ["In", 0.6482, 0.6627, 0.9393], ["O", 0.9721, 0.8387, 0.8836], ["In", 0.7191, 0.5979, 0.7101], ["O", 0.9199, 0.1383, 0.904], ["O", 0.7443, 0.6238, 0.9047], ["O", 0.5418, 0.051, 0.7713], ["O", 0.473, 0.5245, 0.6228], ["In", 0.1517, 0.6747, 0.8026], ["In", 0.327, 0.1944, 0.8854], ["O", 0.1002, 0.3595, 0.8124], ["O", 0.0265, 0.6698, 0.9132], ["Si", 0.2162, 0.918, 0.8435], ["O", 0.3136, 0.122, 0.962], ["In", 0.7156, 0.3115, 0.698], ["O", 0.3578, 0.948, 0.8285], ["O", 0.9248, 0.4126, 0.6837], ["O", 0.5226, 0.0104, 0.9625], ["In", 0.075, 0.3469, 0.6936], ["O", 0.5156, 0.3415, 0.7896], ["O", 0.6654, 0.8318, 0.9615], ["Si", 0.9071, 0.8379, 0.76], ["O", 0.1803, 0.9598, 0.9174], ["O", 0.4744, 0.6531, 0.9172], ["O", 0.4249, 0.2071, 0.6641], ["O", 0.2071, 0.3944, 0.8614], ["O", 0.6381, 0.9608, 0.6889], ["Si", 0.1832, 0.4105, 0.7821], ["O", 0.6966, 0.4663, 0.6772], ["O", 0.4904, 0.4861, 0.9601], ["O", 0.2844, 0.374, 0.6781], ["O", 0.0653, 0.8665, 0.7641], ["In", 0.8276, 0.5032, 0.6429], ["O", 0.4422, 0.6338, 0.8561], ["O", 0.9227, 0.5693, 0.798], ["O", 0.8994, 0.9572, 0.742], ["In", 0.7047, 0.2242, 0.861], ["O", 0.1704, 0.833, 0.6251], ["Si", 0.4501, 0.8741, 0.7674], ["O", 0.4833, 0.8257, 0.7389], ["O", 0.8569, 0.847, 0.7919], ["O", 0.3355, 0.6751, 0.9648], ["In", 0.6568, 0.8148, 0.8024], ["O", 0.1551, 0.5371, 0.774], ["In", 0.3292, 0.4416, 0.9303], ["In", 0.8628, 0.6946, 0.8177], ["In", 0.858, 0.485, 0.7596], ["In", 0.3272, 0.6817, 0.8822], ["O", 0.3129, 0.0925, 0.7823], ["In", 0.1723, 0.6582, 0.9414], ["Si", 0.4854, 0.6766, 0.6334], ["O", 0.4468, 0.6882, 0.665], ["O", 0.8055, 0.2687, 0.7692], ["Si", 0.0198, 0.5833, 0.6934], ["O", 0.6541, 0.1971, 0.817], ["O", 0.3764, 0.9333, 0.6785], ["O", 0.1508, 0.2908, 0.6214], ["O", 0.9731, 0.6722, 0.6734], ["O", 0.169, 0.3412, 0.9617], ["O", 0.7941, 0.3311, 0.9071], ["O", 0.8132, 0.6798, 0.7486], ["In", 0.2724, 0.7556, 0.6519], ["O", 0.5044, 0.55, 0.7137], ["O", 0.1677, 0.8385, 0.9641], ["Si", 0.544, 0.0325, 0.686], ["O", 0.6195, 0.6097, 0.8014], ["O", 0.4241, 0.414, 0.8867], ["O", 0.4813, 0.0328, 0.6212], ["O", 0.1962, 0.832, 0.8725], ["O", 0.1796, 0.5074, 0.911], ["O", 0.9798, 0.5818, 0.7253], ["Si", 0.4772, 0.459, 0.8008], ["In", 0.0081, 0.845, 0.6467], ["O", 0.6424, 0.3245, 0.6224], ["O", 0.8449, 0.6839, 0.6229], ["Si", 0.6908, 0.1417, 0.7888], ["O", 0.3463, 0.6774, 0.6193], ["O", 0.6858, 0.3388, 0.9599], ["O", 0.988, 0.5012, 0.6227], ["O", 0.4731, 0.8013, 0.7944], ["O", 0.5137, 0.2161, 0.8637], ["O", 0.0729, 0.9747, 0.6817], ["O", 0.0384, 0.9888, 0.961], ["O", 0.8611, 0.1652, 0.9614], ["O", 0.3299, 0.8042, 0.9137], ["O", 0.2958, 0.0125, 0.7331], ["Si", 0.1814, 0.9816, 0.9511], ["In", 0.0314, 0.1561, 0.9414], ["O", 0.7366, 0.0569, 0.8623], ["Si", 0.5101, 0.1762, 0.6374], ["O", 0.3521, 0.4663, 0.7849], ["In", 0.4983, 0.8357, 0.9397], ["O", 0.4205, 0.4018, 0.8325], ["O", 0.8117, 0.6544, 0.961], ["In", 0.2822, 0.0706, 0.6935], ["O", 0.9995, 0.014, 0.6222], ["O", 0.6468, 0.0093, 0.9135], ["O", 0.6198, 0.1604, 0.6624]]}, "definitions": "The barrier for holes is the channel's valence edge less the insulator's, and that for electrons is the insulator's conduction edge less the channel's. By our own rule, the glass's valence edge passes over one filled level for every 20 anions, which in oxides usually puts it 0.2 to 0.7 eV under the highest, and with nitrogen can put it further. Its conduction edge passes over up to as many empty levels that are spread over fewer than ten atoms.", "run_times": ["r²SCAN and HSE06 on the channel's crystal (4 atoms): 11 s on 16 vCPUs (Intel Xeon).", "melt, quench and vibrations of the glass with PET-MAD, 6 runs (116 atoms): 1,939 to 2,180 s each on 4 vCPUs (AMD EPYC).", "r²SCAN relaxation of the glass in the DFT code, 6 runs (116 atoms): 152 to 757 s each on 16 vCPUs (AMD EPYC, Intel Xeon).", "levels of the glass in the DFT code, once with HSE06 and twice with dielectric-dependent PBE0, 6 runs (116 atoms): 244 to 493 s each on 16 vCPUs (AMD EPYC, Intel Xeon).", "melt and quench of the insulator on the channel with PET-MAD, 10 runs (304 atoms): 893 to 2,188 s each on 16 vCPUs (AMD EPYC, Intel Xeon).", "r²SCAN relaxation of the stack in the DFT code, 10 runs (394 atoms): 337 to 1,380 s each on 16 vCPUs (AMD EPYC, Intel Xeon)."]}